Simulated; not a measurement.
{"material": "amorphous Mg₀.₉Al₀.₁O₀.₆₄N₀.₂₇ on 4H-SiC", "family": "amorphous insulators on GaN and silicon carbide", "design": {"channel": "4H-SiC", "host": "Mg", "guest": "Al", "share": 0.1, "nitrogen": 0.3}, "what": "one cell of amorphous Mg₀.₉Al₀.₁O₀.₆₄N₀.₂₇", "formula": "Al7Mg63N19O45", "method": "Quenched from the melt with the learned potential PET-MAD, which also gave the vibrations, and relaxed with its cell in r²SCAN (our DFT code). The gap with vibrations is from one snapshot, so its difference from the gap at rest is noisy. A gap is at Γ. It passes over one filled level for every 20 anions, and up to as many empty ones that are spread over fewer than ten atoms. The optical permittivity is from r²SCAN in VASP.", "check_against_measurements": {"summary": "Barriers for holes were compared with 18 photoemission values from three groups, mostly of simple oxides on GaN. A change of insulator within one group's values was 0.63 eV off, against 1.03 eV for predicting no change, but among the metal oxides alone it was hardly better than predicting no change. Barriers for electrons failed the same check (1.6 eV off, no better than no change), and oxynitrides, the interface's own dipole and the other properties are unchecked.", "properties": {"barrier for holes": {"bar": "missed, with an error in a change of 0.63 eV, where 0.5 was allowed and predicting no change gives 1.03", "least_change_taken_as_resolved": "0.65 eV"}}, "failed": {"barrier for electrons": "an error in a change of 1.63 eV, against a bar of 0.50 and 1.60 for predicting no change"}}, "known_limit": "Against 12 measured cases on GaN and SiC, ten of this method's conduction edges were within about 0.8 eV, as often high as low. MgO's was about 3 eV too low, and that of an oxide of Al and Ti 1.5 eV too high. So a change in the barrier for electrons between insulators was no better than predicting none.", "caveats": ["By our own rule, a cell is partly crystallised if its cations' strongest Bragg peak is over half a perfect crystal's. Glassy ones have 0.15 to 0.4 of it, and some lie between.", "The hybrid's gaps of these glasses can miss those of real films by about 2 eV either way. Silica's is 9.9 eV against a measured 8.9 (Afanas'ev and Stesmans, 2000), and MgO's barriers on GaN are 2.3 eV for holes and 0.1 for electrons, against a measured 1.2 and 2.8 (Supardan and colleagues, 2019)."], "quench_ps": 13.8, "partly_crystallised": false, "density_g_cm3": 2.79, "optical_permittivity_zz": 3.506, "gap_ev": {"r2scan": 2.144, "hse06": 2.849, "dielectric_dependent_pbe0": 3.834, "dielectric_dependent_pbe0_with_vibrations": 3.75}, "cations": {"Al": {"anions_around": 4.0, "median_bond_angstrom": 1.823}, "Mg": {"anions_around": 4.27, "median_bond_angstrom": 2.046}}, "largest_force_left_ev_angstrom": 0.047, "structure_from_learned_potential": {"lattice_angstrom": [[11.708, 0.0, 0.0], [0.0, 11.708, 0.0], [0.0, 0.0, 11.708]], "sites_fractional": [["Mg", 0.8514, 0.8395, 0.8054], ["Mg", 0.8631, 0.5521, 0.08], ["N", 0.7753, 0.7645, 0.129], ["O", 0.2878, 0.3633, 0.3428], ["O", 0.1431, 0.7645, 0.8653], ["O", 0.1171, 0.3683, 0.1629], ["Mg", 0.1722, 0.1591, 0.9056], ["Mg", 0.3992, 0.5787, 0.0252], ["Mg", 0.5993, 0.7742, 0.8532], ["O", 0.6534, 0.6484, 0.7272], ["O", 0.1008, 0.5209, 0.7393], ["Mg", 0.7479, 0.6467, 0.2723], ["O", 0.324, 0.0981, 0.9275], ["Mg", 0.3929, 0.8008, 0.1634], ["Mg", 0.3264, 0.8051, 0.5086], ["O", 0.3211, 0.7231, 0.0375], ["Mg", 0.8758, 0.3589, 0.8488], ["N", 0.8634, 0.2614, 0.2019], ["Mg", 0.7295, 0.5363, 0.6174], ["N", 0.2461, 0.4896, 0.0019], ["O", 0.3873, 0.1931, 0.6682], ["O", 0.4846, 0.2723, 0.4651], ["O", 0.7027, 0.6463, 0.4304], ["Mg", 0.0462, 0.4822, 0.2613], ["O", 0.4552, 0.4571, 0.1267], ["Mg", 0.3643, 0.2093, 0.3552], ["N", 0.9868, 0.7894, 0.3822], ["Mg", 0.5185, 0.1545, 0.5715], ["Mg", 0.1698, 0.5989, 0.8801], ["O", 0.4141, 0.9593, 0.1087], ["O", 0.5544, 0.1008, 0.8671], ["Mg", 0.5125, 0.564, 0.7912], ["Al", 0.0944, 0.3751, 0.7984], ["O", 0.5459, 0.0032, 0.6202], ["N", 0.2843, 0.0661, 0.4186], ["Mg", 0.0445, 0.9661, 0.0763], ["Mg", 0.6655, 0.7903, 0.6391], ["Mg", 0.5284, 0.3118, 0.1829], ["Mg", 0.603, 0.4472, 0.0091], ["N", 0.4062, 0.196, 0.1895], ["Mg", 0.943, 0.9545, 0.3422], ["Mg", 0.3315, 0.423, 0.8672], ["Mg", 0.1772, 0.6647, 0.1083], ["Mg", 0.9656, 0.7086, 0.2178], ["Mg", 0.3167, 0.7652, 0.8722], ["Mg", 0.8018, 0.2716, 0.6416], ["Mg", 0.8428, 0.7383, 0.4788], ["Mg", 0.2862, 0.6394, 0.365], ["O", 0.9795, 0.3229, 0.7082], ["Mg", 0.6632, 0.0579, 0.7409], ["O", 0.575, 0.4768, 0.5626], ["Mg", 0.5325, 0.5389, 0.2512], ["Mg", 0.6545, 0.3031, 0.8166], ["Al", 0.2653, 0.2864, 0.6542], ["Mg", 0.1471, 0.8075, 0.295], ["Al", 0.0994, 0.4486, 0.0351], ["N", 0.3146, 0.8055, 0.3208], ["O", 0.3046, 0.9164, 0.6452], ["O", 0.1298, 0.1122, 0.0738], ["Mg", 0.8936, 0.2318, 0.3751], ["O", 0.1427, 0.6226, 0.2761], ["O", 0.5467, 0.9661, 0.3228], ["O", 0.0618, 0.1975, 0.347], ["Mg", 0.632, 0.871, 0.2091], ["N", 0.7917, 0.207, 0.8888], ["Mg", 0.1502, 0.3266, 0.4243], ["Mg", 0.4027, 0.4222, 0.4489], ["Mg", 0.3022, 0.0954, 0.0954], ["Al", 0.8183, 0.9147, 0.0749], ["O", 0.545, 0.7252, 0.1858], ["O", 0.6137, 0.394, 0.3037], ["Mg", 0.028, 0.1585, 0.6644], ["Mg", 0.6356, 0.3504, 0.459], ["O", 0.765, 0.4235, 0.7392], ["Mg", 0.9819, 0.6669, 0.7084], ["O", 0.337, 0.6035, 0.7991], ["Mg", 0.9038, 0.0818, 0.8547], ["N", 0.4999, 0.3868, 0.834], ["Mg", 0.8687, 0.4944, 0.4265], ["Mg", 0.0732, 0.8405, 0.5399], ["O", 0.4336, 0.5692, 0.3816], ["N", 0.5007, 0.7859, 0.5668], ["O", 0.8085, 0.3422, 0.4813], ["O", 0.7527, 0.8737, 0.5247], ["Mg", 0.7552, 0.5699, 0.847], ["Mg", 0.4477, 0.9889, 0.9392], ["Al", 0.6442, 0.6767, 0.0803], ["Mg", 0.5265, 0.0665, 0.1803], ["O", 0.9803, 0.8388, 0.6839], ["O", 0.3255, 0.4194, 0.6037], ["O", 0.0252, 0.3634, 0.9314], ["Mg", 0.2979, 0.374, 0.1672], ["Mg", 0.9935, 0.7445, 0.9682], ["Mg", 0.543, 0.6327, 0.49], ["O", 0.8588, 0.1082, 0.6686], ["Al", 0.451, 0.8913, 0.6739], ["O", 0.6971, 0.8872, 0.7768], ["Mg", 0.0395, 0.2194, 0.1778], ["N", 0.9222, 0.919, 0.9459], ["O", 0.6378, 0.2869, 0.063], ["Mg", 0.4943, 0.3603, 0.6552], ["Mg", 0.9981, 0.4543, 0.6038], ["O", 0.7886, 0.4512, 0.9694], ["N", 0.9016, 0.5948, 0.5686], ["N", 0.0285, 0.5904, 0.0466], ["O", 0.9143, 0.9825, 0.1802], ["Mg", 0.2537, 0.5738, 0.6474], ["N", 0.6858, 0.008, 0.1093], ["Mg", 0.0804, 0.9077, 0.8021], ["O", 0.0683, 0.0749, 0.8045], ["Mg", 0.6649, 0.1314, 0.986], ["Mg", 0.8566, 0.0051, 0.5416], ["N", 0.5792, 0.6284, 0.9479], ["N", 0.1961, 0.6893, 0.53], ["Mg", 0.2915, 0.0709, 0.5925], ["Mg", 0.8056, 0.2904, 0.0424], ["Mg", 0.3749, 0.9615, 0.3248], ["N", 0.2267, 0.3007, 0.8043], ["O", 0.4522, 0.8579, 0.827], ["O", 0.6793, 0.5451, 0.1501], ["O", 0.0833, 0.8114, 0.1348], ["O", 0.8302, 0.0752, 0.388], ["O", 0.0432, 0.4515, 0.4373], ["O", 0.8832, 0.6797, 0.8465], ["N", 0.1618, 0.2105, 0.5652], ["Mg", 0.593, 0.9148, 0.4736], ["Mg", 0.7948, 0.0989, 0.2204], ["O", 0.0347, 0.0038, 0.4945], ["Mg", 0.4201, 0.2026, 0.8377], ["Mg", 0.0592, 0.6294, 0.4431], ["Al", 0.1362, 0.1065, 0.4432], ["N", 0.884, 0.543, 0.2613], ["Mg", 0.7622, 0.404, 0.2329], ["O", 0.6355, 0.2343, 0.6574]]}, "structure_after_r2scan": {"lattice_angstrom": [[11.583, 0.032, 0.085], [0.032, 11.463, 0.281], [0.085, 0.281, 12.141]], "sites_fractional": [["Mg", 0.8665, 0.8463, 0.8077], ["Mg", 0.852, 0.5554, 0.0835], ["N", 0.777, 0.7494, 0.1241], ["O", 0.2908, 0.3524, 0.3537], ["O", 0.1504, 0.7715, 0.8748], ["O", 0.125, 0.3684, 0.1572], ["Mg", 0.1713, 0.16, 0.9018], ["Mg", 0.3931, 0.5673, 0.0307], ["Mg", 0.606, 0.7755, 0.86], ["O", 0.6504, 0.6568, 0.7335], ["O", 0.0948, 0.5325, 0.7293], ["Mg", 0.7383, 0.6393, 0.2683], ["O", 0.3265, 0.1081, 0.9281], ["Mg", 0.3939, 0.8064, 0.1585], ["Mg", 0.3186, 0.8386, 0.4879], ["O", 0.3283, 0.7203, 0.0435], ["Mg", 0.8732, 0.3579, 0.8542], ["N", 0.866, 0.2565, 0.2027], ["Mg", 0.7255, 0.5409, 0.633], ["N", 0.2398, 0.5026, 0.9777], ["O", 0.3858, 0.1954, 0.6729], ["O", 0.4886, 0.271, 0.4775], ["O", 0.6727, 0.7284, 0.3842], ["Mg", 0.0425, 0.4954, 0.2357], ["O", 0.4409, 0.4434, 0.137], ["Mg", 0.3718, 0.2002, 0.3783], ["N", 0.9829, 0.7847, 0.3726], ["Mg", 0.5204, 0.149, 0.5859], ["Mg", 0.1737, 0.6079, 0.8528], ["O", 0.422, 0.961, 0.089], ["O", 0.5604, 0.111, 0.8684], ["Mg", 0.5108, 0.57, 0.7977], ["Al", 0.0907, 0.3845, 0.7963], ["O", 0.5437, 0.9948, 0.6438], ["N", 0.2941, 0.0443, 0.4477], ["Mg", 0.0401, 0.9666, 0.0705], ["Mg", 0.6572, 0.8133, 0.6521], ["Mg", 0.5257, 0.2979, 0.1921], ["Mg", 0.6083, 0.4406, 0.0148], ["N", 0.3984, 0.173, 0.2126], ["Mg", 0.9462, 0.9549, 0.3422], ["Mg", 0.3275, 0.4297, 0.8547], ["Mg", 0.1766, 0.666, 0.1], ["Mg", 0.9507, 0.7215, 0.2094], ["Mg", 0.3229, 0.7639, 0.8857], ["Mg", 0.8047, 0.2744, 0.644], ["Mg", 0.8309, 0.7425, 0.4653], ["Mg", 0.2934, 0.6546, 0.362], ["O", 0.9777, 0.3293, 0.7111], ["Mg", 0.6656, 0.0572, 0.747], ["O", 0.5908, 0.4862, 0.5509], ["Mg", 0.5226, 0.5321, 0.2469], ["Mg", 0.6512, 0.2938, 0.8194], ["Al", 0.2649, 0.2932, 0.652], ["Mg", 0.1445, 0.8071, 0.2793], ["Al", 0.1004, 0.4528, 0.0284], ["N", 0.3117, 0.8231, 0.3068], ["O", 0.2853, 0.9183, 0.6811], ["O", 0.1296, 0.1136, 0.071], ["Mg", 0.8958, 0.2228, 0.372], ["O", 0.1542, 0.6203, 0.2732], ["O", 0.5462, 0.9603, 0.3171], ["O", 0.0712, 0.1922, 0.3493], ["Mg", 0.6368, 0.8503, 0.2276], ["N", 0.797, 0.2036, 0.8982], ["Mg", 0.1458, 0.3263, 0.4267], ["Mg", 0.4012, 0.4214, 0.4489], ["Mg", 0.3048, 0.0938, 0.0895], ["Al", 0.8152, 0.9078, 0.0774], ["O", 0.5396, 0.7156, 0.1805], ["O", 0.6093, 0.3842, 0.3061], ["Mg", 0.0291, 0.1649, 0.6724], ["Mg", 0.6398, 0.3487, 0.4593], ["O", 0.7603, 0.4242, 0.7492], ["Mg", 0.964, 0.6657, 0.7015], ["O", 0.3382, 0.6143, 0.7838], ["Mg", 0.9107, 0.0767, 0.8637], ["N", 0.4966, 0.3877, 0.8263], ["Mg", 0.8769, 0.4829, 0.4321], ["Mg", 0.0666, 0.83, 0.5304], ["O", 0.4361, 0.5707, 0.3788], ["N", 0.4859, 0.7894, 0.5658], ["O", 0.8119, 0.3281, 0.4792], ["O", 0.7552, 0.8752, 0.536], ["Mg", 0.7528, 0.5708, 0.8532], ["Mg", 0.4495, 0.9922, 0.9294], ["Al", 0.6395, 0.6715, 0.0797], ["Mg", 0.5311, 0.0526, 0.173], ["O", 0.9947, 0.8347, 0.6832], ["O", 0.3302, 0.4282, 0.5999], ["O", 0.0247, 0.3744, 0.9271], ["Mg", 0.295, 0.3513, 0.1912], ["Mg", 0.9968, 0.7454, 0.968], ["Mg", 0.5394, 0.6453, 0.4798], ["O", 0.8627, 0.109, 0.6677], ["Al", 0.4372, 0.8839, 0.679], ["O", 0.7075, 0.8906, 0.7867], ["Mg", 0.0442, 0.217, 0.1798], ["N", 0.9153, 0.9175, 0.9543], ["O", 0.6317, 0.2736, 0.0704], ["Mg", 0.5019, 0.3691, 0.6522], ["Mg", 0.0027, 0.4637, 0.6044], ["O", 0.7867, 0.4495, 0.9747], ["N", 0.8829, 0.595, 0.5647], ["N", 0.0208, 0.5862, 0.0692], ["O", 0.9133, 0.9708, 0.183], ["Mg", 0.2686, 0.5933, 0.6321], ["N", 0.6875, 0.999, 0.1148], ["Mg", 0.1251, 0.904, 0.7667], ["O", 0.0754, 0.0691, 0.8033], ["Mg", 0.6689, 0.1222, 0.9884], ["Mg", 0.8587, 0.0087, 0.5423], ["N", 0.5785, 0.6221, 0.9516], ["N", 0.1983, 0.7011, 0.5135], ["Mg", 0.2873, 0.0732, 0.6116], ["Mg", 0.8046, 0.2853, 0.0478], ["Mg", 0.373, 0.9824, 0.314], ["N", 0.2227, 0.3061, 0.7959], ["O", 0.4563, 0.8547, 0.8286], ["O", 0.6746, 0.5337, 0.1501], ["O", 0.0841, 0.8105, 0.1275], ["O", 0.8279, 0.0679, 0.3853], ["O", 0.0462, 0.4553, 0.4475], ["O", 0.8868, 0.6774, 0.8466], ["N", 0.1633, 0.2101, 0.5663], ["Mg", 0.6015, 0.8863, 0.4541], ["Mg", 0.7934, 0.0899, 0.2218], ["O", 0.0331, 0.9968, 0.4897], ["Mg", 0.4199, 0.2119, 0.8335], ["Mg", 0.0675, 0.629, 0.4253], ["Al", 0.1423, 0.0994, 0.4527], ["N", 0.8753, 0.5372, 0.2731], ["Mg", 0.7631, 0.3972, 0.2402], ["O", 0.6378, 0.2343, 0.6633]]}, "run_times": ["r²SCAN and HSE06 on the channel's crystal in our DFT code (8 atoms): 8 s on 16 vCPUs (Intel Xeon).", "melt, quench and vibrations of the glass with PET-MAD, 6 runs (134 atoms): 2,423 to 3,754 s each on 4 vCPUs (AMD EPYC).", "r²SCAN relaxation of the glass in our DFT code, 6 runs (134 atoms): 87 to 410 s each on 16 vCPUs (AMD EPYC, Intel Xeon).", "levels of the glass in our DFT code, once with HSE06 and twice with dielectric-dependent PBE0, 6 runs (134 atoms): 438 to 1,055 s each on 16 vCPUs (Intel Xeon).", "melt and quench of the insulator on the channel with PET-MAD, 10 runs (312 atoms): 592 to 1,809 s each on 16 vCPUs (AMD EPYC, Intel Xeon).", "r²SCAN relaxation of the stack in our DFT code, 10 runs (408 atoms): 209 to 446 s each on 16 vCPUs (AMD EPYC, Intel Xeon)."]}